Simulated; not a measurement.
{"formula": "NaI·2H2O", "space_group": "P-1", "property": "lattice thermal conductivity", "of": {"temperature_K": 600}, "method": {"name": "the phonons' Boltzmann equation with three-phonon, four-phonon and isotope scattering, and wave-like tunnelling between branches, on forces from r²SCAN+rVV10", "program": "The DFT code, phono3py 4.13 and FourPhonon 1.3, with our own scripts for the force constants", "known_error": "In our tests near 300 K, some in PBEsol, crystals that were too anharmonic for this method or had imaginary modes came out at 0.3 to 4 times the measured value."}, "notes": ["Wavevectors q are in the reciprocal axes of the conventional cell.", "The values leave out spin–orbit coupling.", "The remaining notes are on the crystal's structure and ground state.", "The gap in r²SCAN+rVV10 is typically 20 to 30% too narrow, by our tests.", "With spin–orbit coupling a gap in r²SCAN+rVV10 is usually too narrow, so it needn't be nearer the real one than the gap without."], "caution": "Some of these results are doubtful; see the notes after them.", "values": {"conductivity_W_per_m_K": null}, "structure": {"cell": {"a": 5.857, "b": 7.066, "c": 7.076, "alpha": 109.6, "beta": 98.53, "gamma": 114.44}, "sites": [["Na", "2i", 0.1815, 0.3588, 0.0176], ["O", "2i", 0.2172, 0.7195, 0.2126], ["O", "2i", 0.3802, 0.5133, 0.7894], ["H", "2i", 0.2049, 0.7603, 0.3552], ["H", "2i", 0.2862, 0.3893, 0.6453], ["H", "2i", 0.34, 0.6322, 0.7825], ["H", "2i", 0.3861, 0.8458, 0.2298], ["I", "2i", 0.1318, 0.8768, 0.7223]], "relaxed_in": "r²SCAN+rVV10", "starting_structure": "a measured one from the Crystallography Open Database"}, "ground_state": {"method": "r²SCAN+rVV10", "program": "dft", "energy_above_hull_meV_per_atom": 0, "magnetic_order": "none"}, "notes_on_the_results": {"notes": ["The conductivity isn't settled, since in displacements as large as thermal motion's at 600 K the cubic forces are 33.0% of the harmonic ones, and we trust force constants of the lattice at rest only up to 30%. The fitted force constants give no imaginary phonon.", "Its phonons' widths are on average 65.2% of their frequencies, counting none as over 100%, where we trust this perturbation theory only up to 8%. Without four-phonon scattering, whose calculated rates are unsure once they are so high, the mean width would be 8.7%. Much of the heat would pass by tunnelling between modes, which this method overestimates in a crystal of weakly bound layers, chains or molecules. The solution itself came to 3.19 W/(m K), as a mean over directions. That and the figures below may be far off, and count as no values. In our tests, crystals that were too anharmonic mostly came out at 0.4 to 0.9 times their measured conductivities, but CuI at 4 times. The force constants were fitted to the forces in 142 randomly displaced supercells, with Born charges found by perturbation theory with r²SCAN.", "By direction, the solution came to 2.15 W/(m K) along a, 3.13 along b and 3.52 along c, and its principal values are 1.98, 3.09 and 4.49. The lowest lies 19° from a. The lowest isn't settled, since much of it is tunnelling between modes, which this method overestimates across weakly bound layers or chains.", "The heat capacity is 2.08 MJ/(m³ K). In displacements as large as classical thermal motion's, the cubic forces are 33% of the harmonic ones. The strongest bonds set that figure, which says little of a loosely held atom. Over all the modes, most of which carry little heat, the phonons' widths are on average 65.2% of their frequencies, and would be 8.7% without four-phonon scattering. Four-phonon collisions make 67% of the scattering of those that carry the heat.", "Half of the heat is carried by phonons below 25 cm⁻¹, and nine tenths below 55, in a spectrum that reaches 3648 and whose widest gap runs from 1642 to 3525. Half is carried by free paths of over 4.6 nm, in modes that hold 0.27% of the heat capacity. Half is carried by phonons that are faster than 1.8 km/s, and half by those that live longer than 2.4 ps. These medians follow whichever modes still carry the heat, so more scattering can raise them.", "By frequency, 25% of the heat is carried below 20 cm⁻¹, and from there, in steps of 10 cm⁻¹, the shares are 41, 16, 7, 4, 2 and 1%, with 5% above 80. By branch, counted from the lowest at each wavevector, the first 6 carry 19, 31, 37, 2, 1 and 4%, and the other 42 together 6%.", "These are the 8 modes with the largest shares of the heat on this mesh of 441 wavevectors, each with its number of equivalent wavevectors, its frequency, speed and lifetime, and their joint share: branch 3 at q = (0, 0, 1/7), ×2, 23 cm⁻¹, 3.0 km/s, 5.4 ps, 5.9%; branch 3 at q = (1/9, 0, 0), ×2, 22 cm⁻¹, 2.9 km/s, 5.2 ps, 4.9%; branch 3 at q = (0, 1/7, 0), ×2, 25 cm⁻¹, 3.0 km/s, 4.4 ps, 4.5%; branch 3 at q = (1/9, 0, −1/7), ×2, 28 cm⁻¹, 3.2 km/s, 3.8 ps, 4.4%; branch 2 at q = (0, 1/7, 0), ×2, 14 cm⁻¹, 2.0 km/s, 7.7 ps, 3.8%; branch 3 at q = (1/9, −1/7, 0), ×2, 25 cm⁻¹, 3.0 km/s, 3.4 ps, 3.7%; branch 2 at q = (1/9, 0, 0), ×2, 12 cm⁻¹, 1.9 km/s, 8.4 ps, 3.3%; branch 2 at q = (1/9, −1/7, 0), ×2, 13 cm⁻¹, 1.7 km/s, 7.4 ps, 2.5%. The modes nearest Γ also stand for the longer waves that the mesh misses, so their shares, and those of the lowest frequencies, depend on the mesh. The four-phonon rates are sampled at random, so the lifetime and share of a mode that is scattered mostly that way can be far off.", "It would be 13% higher without four-phonon scattering, the same with one isotope of each element, and the same by relaxation times, which treat every collision as resisting the flow. Tunnelling between modes gives 96% of it, or 3.1 W/(m K), which is left out of the shares of the heat above. In grains of 100 nm, whose walls scatter every phonon, it is 3.18 W/(m K), or 100% as much. That includes 3.1 W/(m K) of tunnelling, which was calculated again with the walls' scattering added to the modes' widths. Of the heat in those grains, tunnelling aside, half is carried below 25 cm⁻¹ and nine tenths below 57, and the lowest three branches carry 86%. Tunnelling isn't calculated again for the mean values without four-phonon scattering and with one isotope of each element, but is held at 3.1 W/(m K).", "By the fitted force constants, the lowest optical mode at Γ is 46 cm⁻¹, with 91% of its kinetic energy on I; and the lowest mode of the waves that double the cell, at q = (0, 0, 1/2), is 28 cm⁻¹, moving the atoms mostly along a, with 68% of its kinetic energy on I, 18% on O and 12% on Na. Under 40 cm⁻¹ the fit can be off by tens of cm⁻¹, and can hide a weak instability. A mode can be low because its atoms are heavy, so these shares needn't show which atom is held most loosely.", "At 600 K its phonons are strongly damped. Heat then also shifts their frequencies, which is left out, and can change the value by a third or more. The widths and the four-phonon share may be too high, and the conductivity too low, since the crystal has stiff bonds, with phonons up to 3648 cm⁻¹, and where such bonds swing, as in a molecular ion, this method can overstate four-phonon scattering. Hydrogen's zero-point motion is large, and its effect on the force constants is left out. In our test, r²SCAN gave LiH 1.5 times its measured conductivity, and NaH 3 times a pressed pellet's.", "A separate calculation of its harmonic spectrum, by frozen waves, found no imaginary mode at its own wavevectors."]}, "run_times": {"this_property": ["Drawing of randomly displaced supercells: 3 s on 4 vCPUs (AMD EPYC).", "r²SCAN+rVV10 single point, 136 runs: from 5 s (64 atoms, 3 k-points) to 13 s (80 atoms, 6 k-points) on 16 vCPUs (AMD EPYC), summing to 18 min.", "r²SCAN+rVV10 single point, 10 runs: from 11 s (64 atoms, 2 k-points) to 15 s (48 atoms, 4 k-points) on 4 vCPUs (AMD EPYC), summing to 2.1 min.", "r²SCAN DFPT permittivity and Born charges with their ground state (16 atoms, 48 k-points, further k-points of its own for the field's response): 15 s on 16 vCPUs (AMD EPYC).", "phono3py and FourPhonon, phonon Boltzmann transport with three-phonon scattering and randomly sampled four-phonon processes, after a fit of force constants to given forces (16 atoms, 441 three-phonon q-points): 7.9 min on 16 vCPUs (AMD EPYC).", "Together these used 7.1 vCPU-hours."]}}